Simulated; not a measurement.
{"formula": "HfZr2Si2", "space_group": "P4/mbm", "property": "Bader charges", "method": {"name": "r²SCAN, with Bader's analysis of the density", "program": "our DFT code", "known_error": "In our tests on over 100 crystals, our DFT code's and VASP's mean charges of an element differed by 0.01 e in the median, and by about 0.3 e at most, in perchlorates, where our DFT code's match a calculation with all the electrons."}, "notes": ["A Bader charge is not an oxidation state: in a salt it's usually smaller, and in an alloy it also counts how the atoms share the space.", "Our own script averages the atoms' charges, and gives any maximum of the density on a bond between two like atoms of a non-metal or metalloid to those atoms.", "Electrons between the atoms, as in an electride, count as an atom's unless the density has a maximum there.", "The values leave out spin–orbit coupling."], "values": {"mean_charges_e": {"Hf": 0.86, "Zr": 1.25, "Si": -1.67}, "mean_basin_volumes_Å3": {"Hf": 18.2, "Zr": 15.4, "Si": 21.7}}, "structure": {"cell": {"a": 7.056, "c": 3.712}, "sites": [["Hf", "2a", 0, 0, 0], ["Zr", "4h", 0.1731, 0.6731, 0.5], ["Si", "4g", 0.3767, 0.8767, 0]], "relaxed_in": "r²SCAN", "starting_structure": "a calculated one from the Open Quantum Materials Database"}, "ground_state": {"method": "r²SCAN", "program": "our DFT code", "energy_above_hull_meV_per_atom": 0, "magnetic_order": "none"}, "run_times": {"this_property": ["Our DFT code, r²SCAN single point with Bader charges (10 atoms, 450 k-points): 30 s on 4 vCPUs (AMD EPYC)."]}}